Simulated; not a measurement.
{"formula": "Y2PdS", "space_group": "Cmcm", "property": "plasma frequency and Fermi velocity", "method": {"name": "r²SCAN", "program": "The DFT code and BoltzTraP2 26.3.1", "known_error": "In our tests on 28 metals, its plasma frequencies missed the measured ones by 13% in the median and were mostly too high, most of all in the magnets Fe and FeSn, at 1.7 and 2.6 times the measured."}, "notes": ["BoltzTraP2 interpolated the bands from 1440 irreducible k-points. The sums over the Fermi surface are at 300 K, without spin–orbit coupling. The plasma frequency is Drude's, unscreened. All electrons are taken to have one mean free path λ, which isn't calculated. Correlations that make electrons heavier are left out."], "values": {"plasma_frequency_eV": 3.63, "rms_fermi_velocity_1e5_m_per_s": 5.06, "resistivity_times_mean_free_path_1e-16_ohm_m2": 20.5, "lowest_plasma_frequency_eV": 1.71, "highest_plasma_frequency_eV": 4.3, "resistivity_times_mean_free_path_along_best_axis_1e-16_ohm_m2": 14.8, "resistivity_times_mean_free_path_along_worst_axis_1e-16_ohm_m2": 63.6}, "structure": {"cell": {"a": 3.82, "b": 22.737, "c": 4.053}, "sites": [["Y", "4c", 0, 0.0692, 0.25], ["Y", "4c", 0, 0.3133, 0.25], ["Pd", "4c", 0, 0.4542, 0.25], ["S", "4c", 0, 0.1925, 0.25]], "relaxed_in": "r²SCAN", "starting_structure": "a calculated one from the Alexandria database"}, "ground_state": {"method": "r²SCAN", "program": "dft", "energy_above_hull_meV_per_atom": 0, "magnetic_order": "none"}, "notes_on_the_results": {"notes": ["The plasma frequency is 4.30 eV along a, 4.26 along c and 1.71 along b, with a root mean square of 3.63. On their own k-mesh, these sums have 0.43 states per eV and atom at the Fermi level.", "The resistivity times λ is 14.8 × 10⁻¹⁶ Ω m² along a, 15.8 along c and 63.6 along b, with a harmonic mean of 20.5."]}, "run_times": {"this_property": ["r²SCAN single point with band energies (8 atoms, 240 k-points, bands at 96 k-points): 27 s on 4 vCPUs (AMD EPYC).", "r²SCAN single point with band energies, 6 runs (8 atoms, 240 k-points): from 10 s (bands at 239 k-points) to 24 s (bands at 1,440 k-points) on 16 vCPUs (AMD EPYC), summing to 95 s.", "BoltzTraP2, band interpolation and Boltzmann transport, 4 runs (8 atoms, 5 bands): from 3 s (96 irreducible k-points) to 12 s (1,440 irreducible k-points) on 4 vCPUs (Intel Xeon), summing to 23 s.", "Together these used 29 vCPU-minutes."]}}